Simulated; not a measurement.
{"formula": "K3AgZr2Se6", "space_group": "C2/m", "property": "spin–orbit splittings at the band edges", "method": {"name": "r²SCAN with spin–orbit coupling", "program": "dft", "known_error": "In our tests on 11 semiconductors with no atom heavier than tellurium, r²SCAN's split-off energies were typically 5% under the measured ones (in Carrier and Wei, arXiv:cond-mat/0403409), while its gaps are usually too narrow, and its spin splittings have had only one test against measurement (Sakano et al., arXiv:1205.3005)."}, "notes": ["The bands, and so the gap, were made self-consistent with spin–orbit coupling, with no atom moved.", "The crystal has an inversion, which with time reversal keeps every level twofold, so no band's spins are split.", "Coordinates of k are in the reciprocal axes of the conventional cell.", "The remaining notes are on the crystal's structure and ground state.", "r²SCAN+rVV10 puts Cu's and Ag's filled d levels too high, so such a compound's gap is typically 0.6 to 1.1 eV too narrow, and can close."], "structure": {"cell": {"a": 6.98, "b": 12.111, "c": 7.825, "beta": 107.1}, "sites": [["K", "2a", 0, 0, 0], ["K", "4g", 0, 0.344, 0], ["Ag", "2d", 0, 0.5, 0.5], ["Zr", "4h", 0, 0.1685, 0.5], ["Se", "4i", 0.2125, 0, 0.6972], ["Se", "8j", 0.2463, 0.3215, 0.7042]], "relaxed_in": "r²SCAN+rVV10", "starting_structure": "a calculated one from the Alexandria database"}, "values": {"r²SCAN_gap_without_the_coupling_eV": 1.46, "r²SCAN_gap_with_the_coupling_eV": 1.45, "valence_top_at": "zone-boundary point k = (0.5, 0.5, 0)", "conduction_bottom_at": "zone-boundary point k = (0, 1, 0)", "valence_spin_splitting_meV": 0, "valence_spin_splitting_coefficient_α_eV_Å": 0, "conduction_spin_splitting_meV": 0, "conduction_spin_splitting_coefficient_α_eV_Å": 0}, "ground_state": {"method": "r²SCAN+rVV10", "program": "dft", "energy_above_hull_meV_per_atom": 28, "magnetic_order": "none"}, "notes_on_the_results": {"notes": ["Without the coupling, neither edge is a threefold level that lies clear of the other bands, so no split-off energy is given."]}, "run_times": {"this_property": ["r²SCAN single point, 2 runs (12 atoms): 13 s (30 k-points) and 21 s (135 k-points) on 4 vCPUs (Intel Xeon).", "r²SCAN single point with band energies, 2 runs (12 atoms, 30 k-points): 6 s (bands at 55 k-points) and 13 s (bands at 78 k-points) on 16 vCPUs (Intel Xeon).", "r²SCAN+SOC single point with band energies (12 atoms, 30 k-points, with a search for the band edges over many further k-points): 27 s on 16 vCPUs (Intel Xeon).", "Together these used 15 vCPU-minutes."]}}